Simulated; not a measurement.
{"formula": "K2NaPuBr6", "space_group": "P2_1/c", "property": "refractive index and optical absorption", "method": {"name": "r²SCAN+rVV10 by independent particles, moved to HSE06's gap, without excitons, local fields, phonons or spin–orbit coupling", "program": "dft", "known_error": "We have no test on magnets, and in our tests on 54 other crystals with direct gaps over 1.2 eV, it missed the refractive index measured below the gap by 3% on average."}, "notes": ["Spin–orbit coupling, which is left out, splits a partly filled f shell, and may change the gap and this spectrum markedly.", "The onsets share the error of HSE06's gap. We have no test on such magnets, and in our tests on four magnetic dioxides of actinides HSE06 missed the measured gap by 0.3 eV on average.", "Coordinates of k are in the reciprocal axes of the conventional cell.", "The remaining notes are on the crystal's structure and ground state.", "A partly filled 5f shell has several states in r²SCAN, and a calculation can end in one that is up to 0.1 eV per atom above the lowest, with another gap and another ranking of the magnetic orders.", "r²SCAN puts the filled 5f levels of plutonium too high and the empty ones too low, so the real gap may be much wider than r²SCAN's, as it was by 1.5 to 2 eV in our tests of three dioxides.", "With spin–orbit coupling a gap in r²SCAN+rVV10 is usually too narrow, so it needn't be nearer the real one than the gap without.", "r²SCAN+rVV10 can choose the wrong magnetic order, or give one to a crystal that really has none."], "caution": "Some of these results are doubtful; see the notes after them.", "values": {"refractive_index_at_long_wavelengths": 1.68, "electronic_permittivity": 2.83, "refractive_index_at_589_nm": 1.7, "birefringence_at_long_wavelengths": 0.009, "birefringence_at_589_nm": 0.01, "abbe_number": 44, "onset_of_direct_absorption_at_1_per_μm_eV": 5.44, "onset_above_band_gap_eV": 1.94, "onset_of_direct_absorption_at_10_per_μm_eV": 5.54, "direct_absorption_at_589_nm_per_μm": 0, "efficiency_of_an_ideal_solar_cell_0.5_μm_thick_by_direct_absorption_percent": 0.1}, "structure": {"cell": {"a": 7.433, "b": 8.102, "c": 13.03, "beta": 123.32}, "sites": [["K", "4e", 0.2111, 0.0903, 0.747], ["Na", "2a", 0, 0, 0], ["Pu", "2d", 0.5, 0, 0.5], ["Br", "4e", 0.1266, 0.1884, 0.4429], ["Br", "4e", 0.2655, 0.6962, 0.4421], ["Br", "4e", 0.3695, 0.0334, 0.2502]], "relaxed_in": "r²SCAN+rVV10", "starting_structure": "a calculated one from the Alexandria database"}, "ground_state": {"method": "r²SCAN+rVV10", "program": "dft", "energy_above_hull_meV_per_atom": 28, "magnetic_order": "ferromagnetic", "kind_of_order_is_decided_in_this_method": false}, "notes_on_the_results": {"notes": ["Every transition is moved up by 2.41 eV, which makes the least direct gap 3.52 eV, as in HSE06. That is also its band gap, to within 0.02 eV.", "The transition across r²SCAN+rVV10's least direct gap, at the zone-boundary point k = (0, 0.5, 0.5), is forbidden or nearly so: its Kane energy 2|p|²/m is under 0.01 eV. No transition at that point up to 3.0 eV higher has a mean Kane energy of 1 eV.", "Direct absorption that is under 1 per μm, but can still matter in a thick piece, begins at the least direct gap of 3.52 eV.", "Some polarisation reaches 1 per μm at 3.78 eV, but from 3.83 to 5.43 eV none does, and only at 5.47 eV do they all. The first polarisation lies at 3° from c and the last at 7° from c, 11° apart. In between, the strongest absorption falls back to 0.00 per μm, at 4.64 eV.", "Up to 11 eV, the mean ε₂, smoothed by 0.1 eV, has 5 peaks, of which the lowest in energy and the most prominent are 0.52 at 5.6 eV, 1.2 at 6.2 eV, 2.9 at 8.2 eV and 3.4 at 9.1 eV.", "The shift exceeds the gap that it corrects, so the strength of the absorption near the edge is uncertain. Where that absorption is strong, the index is uncertain too, even at long wavelengths. In a magnet one shift for all transitions is crude, and those within an ion's own shell, which colour many such crystals, are missing. With Pu, spin–orbit coupling could lower the edge by anything from almost nothing to about 1.2 eV, and no value from this spectrum is corrected for that. If p, d or f levels of Pu form a band edge, spin–orbit coupling mixes them, which can brighten a weak or forbidden transition, though not one that parity forbids, and can shrink the spread between polarisations. r²SCAN+rVV10 misplaces the f levels of Pu, so the transitions from or to them are unreliable.", "A weaker band lies below the main absorption, and the onset at 1 per μm may be either's.", "The remaining notes are on the crystal's structure and ground state.", "The ground state's moments on plutonium are the spins alone, without the orbital moments that spin–orbit coupling brings. The real moments on plutonium, and their order, may be quite different, or they may vanish.", "The magnetic order is undecided, since the lowest states are too close to rank with confidence."]}, "run_times": {"this_property": ["HSE06 single point with band energies, 2 runs (20 atoms, 12 k-points, bands at 7 k-points, spin-polarised): 11 to 17 min each on 32 vCPUs (Intel Xeon).", "PBEsol+U single point, 2 runs (20 atoms, 4 k-points, spin-polarised): 40 s to 5.4 min each on 4 vCPUs (Intel Xeon).", "PBEsol+U search for the lowest filling of the orbitals (20 atoms, 4 k-points, spin-polarised, light settings): 8.5 min on 4 vCPUs (Intel Xeon).", "r²SCAN+rVV10 single point with independent-particle optics, with its SCF unconverged (20 atoms, 64 k-points, 137 empty bands, spin-polarised): 2.6 min on 16 vCPUs (AMD EPYC).", "r²SCAN+rVV10 single point with independent-particle optics (20 atoms, 64 k-points, 137 empty bands, k·p interpolation between the k-points, spin-polarised): 25 min on 32 vCPUs (Intel Xeon).", "r²SCAN+rVV10 single point with independent-particle optics (20 atoms, 64 k-points, 1 k-point for the optics, 57 empty bands, spin-polarised): 17 min on 16 vCPUs (Intel Xeon).", "Together these used 34 vCPU-hours."]}}